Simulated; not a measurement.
{"formula": "C10H14Cl2CoN2O2", "space_group": "P-1", "property": "altermagnetism and spin splitting", "method": {"name": "r²SCAN+rVV10", "program": "dft", "known_error": "Its classing of a given order agreed with a second analysis for all 137 antiferromagnets in our tests, so it is as sure as the calculated order and structure."}, "notes": ["The remaining notes are on the crystal's structure and ground state.", "Without a U, the gap in r²SCAN+rVV10 of a compound with moments on an open d shell can be several times too narrow.", "r²SCAN+rVV10 can choose the wrong magnetic order, or give one to a crystal that really has none."], "values": {"is_altermagnet": false, "largest_spin_moment_within_a_sphere_μB": 2.57}, "structure": {"cell": {"a": 6.098, "b": 6.448, "c": 8.397, "alpha": 108.15, "beta": 103.51, "gamma": 97.77}, "sites": [["N", "2i", 0.0284, 0.148, 0.2672], ["H", "2i", 0.0895, 0.3827, 0.7628], ["H", "2i", 0.2475, 0.4074, 0.047], ["H", "2i", 0.2975, 0.7878, 0.4564], ["H", "2i", 0.3246, 0.9267, 0.7736], ["H", "2i", 0.3834, 0.2327, 0.333], ["H", "2i", 0.4161, 0.2469, 0.0038], ["H", "2i", 0.4398, 0.3916, 0.6555], ["Co", "1a", 0, 0, 0], ["C", "2i", 0.0733, 0.3165, 0.6241], ["C", "2i", 0.1425, 0.7755, 0.4979], ["C", "2i", 0.1579, 0.8555, 0.6747], ["C", "2i", 0.2378, 0.2349, 0.386], ["C", "2i", 0.2675, 0.3223, 0.5643], ["O", "2i", 0.2746, 0.2591, 0.0395], ["Cl", "2i", 0.2739, 0.7622, 0.0704]], "relaxed_in": "r²SCAN+rVV10", "starting_structure": "a measured one from the Crystallography Open Database"}, "ground_state": {"method": "r²SCAN+rVV10", "program": "dft", "energy_above_hull_meV_per_atom": 167, "magnetic_order": "antiferromagnetic"}, "notes_on_the_results": {"notes": ["In the calculated order, spins are opposed in all of the Co–Co pairs at 6.10 Å and in all at 6.45 Å. The real crystal's pattern can be another.", "It isn't an altermagnet, since a translation takes one spin's atoms to the other's, which makes the two spins' bands the same at every k-point. None of the orders that were searched is one.", "The remaining notes are on the crystal's structure and ground state.", "Its volume ends 6% smaller than in the measured structure from which it began. The calculation leaves out thermal and zero-point expansion."]}}